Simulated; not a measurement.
{"formula": "NaLiMgSe2", "space_group": "P3m1", "property": "Bader charges", "method": {"name": "r²SCAN, with Bader's analysis of the density", "program": "our DFT code", "known_error": "In our tests on over 100 crystals, our DFT code's and VASP's mean charges of an element differed by 0.01 e in the median, and by about 0.3 e at most, in perchlorates, where our DFT code's match a calculation with all the electrons."}, "notes": ["A Bader charge is not an oxidation state: in a salt it's usually smaller, and in an alloy it also counts how the atoms share the space.", "Our own script averages the atoms' charges, and gives any maximum of the density on a bond between two like atoms of a non-metal or metalloid to those atoms.", "The remaining notes are on the crystal's structure and ground state.", "The gap in r²SCAN is typically 20 to 30% too narrow, by our tests."], "structure": {"cell": {"a": 4.255, "c": 7.11}, "sites": [["Na", "1a", 0, 0, 0], ["Li", "1b", "1/3", "2/3", 0.315], ["Mg", "1c", "2/3", "1/3", 0.5903], ["Se", "1b", "1/3", "2/3", 0.7135], ["Se", "1c", "2/3", "1/3", 0.2338]], "relaxed_in": "r²SCAN", "starting_structure": "a calculated one, made by putting other elements into a structure from the Materials Project or the Crystallography Open Database and relaxing it with the learned potential PET-OMat"}, "values": {"mean_charges_e": {"Na": 0.86, "Li": 0.88, "Mg": 1.64, "Se": -1.69}, "mean_basin_volumes_Å3": {"Na": 9.9, "Li": 3.7, "Mg": 6.7, "Se": 45.6}}, "ground_state": {"method": "r²SCAN", "program": "our DFT code", "energy_above_hull_meV_per_atom": 0, "magnetic_order": "none"}, "run_times": {"this_property": ["Our DFT code, r²SCAN single point with Bader charges (5 atoms, 450 k-points): 12 s on 4 vCPUs (Intel Xeon)."]}}